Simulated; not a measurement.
{"material": "amorphous Al₆₁Hf₂₀Zr₁₀Sr₉ oxide", "family": "amorphous high-κ oxides", "design": {"base": "Al", "second": "Zr", "second_percent": 10, "third": "Hf", "third_percent": 20, "fourth": "Sr", "fourth_percent": 9, "nitrogen": 0}, "nominal_atomic_percent": {"Al": 23.42, "Hf": 7.68, "O": 61.61, "Sr": 3.45, "Zr": 3.84}, "method": "One cell of this glass, which learned potentials quenched from the melt and DFT then relaxed. One cell's values scatter about the glass's. Springs kept the hot anions from pairing. So fast a quench leaves more disorder than a real glass has, and the composition may really crystallise or unmix. VASP then calculated the cells in r²SCAN+rVV10 at one k-point, without spin. A cell counts as relaxed if no force is over 0.15 eV/Å. A learned potential proposes how the ions follow a strain or a field, and directions in which it slides are pinned. That can leave one cell's modulus a fifth too high. The moduli are Voigt's averages, an upper bound. Neighbours are counted within 1.32 times the cation's usual distance to its three nearest anions, and their means are over the cations. The mean bond length averages each kind of bond's median. The formation energy is from the elements' crystals and molecules, whose runs had their own cutoff and k-meshes, with no correction. The electrons' responses are plain r²SCAN's. The spectrum is of independent electrons on a finer mesh, with the empty bands raised by HSE06's shift. Tauc's line is fitted where α is 30,000 to 200,000 per cm, and no gap is given where it ends well below the cells' lowest transitions. The index is at 633 nm, from ε∞ in a finite field, with that spectrum's dispersion.", "check_against_measurements": {"summary": "Against measurements on dense films and bulk glasses of oxides and oxynitrides, this method's mean error, and its root-mean-square error in a change, were: density 1% low and 5% (45 cases); Young's modulus 18% low and 21% (29 cases); index 1% high and 3% (34 cases); dielectric constant κ 3% low and 37% (76 cases); Tauc gap 13% low and 23% (31 cases, and 1 with no value). Over amorphous materials of all sorts, they were 1% high and 2% for 50 bond lengths, and 1% high and 13% for 53 coordination numbers. No formation energy or thermal conductivity was compared.", "properties": {"density": {"bar": "met", "least_change_taken_as_resolved": "12%"}, "Young's modulus": {"bar": "missed, with an error in a change of 21% (23% among films), against a bar of 11% and 64% for predicting no change", "least_change_taken_as_resolved": "26%"}, "refractive index": {"bar": "missed, with an error in a change of 4.1% among films, against a bar of 3.5% and 19% for predicting no change", "least_change_taken_as_resolved": "7%"}, "dielectric constant κ": {"bar": "missed, with an error in a change of 37% (45% among films), against a bar of 15% and 90% for predicting no change", "least_change_taken_as_resolved": "57%"}, "Tauc gap": {"bar": "missed, with an error in a change of 23%, against a bar of 9% and 39% for predicting no change", "least_change_taken_as_resolved": "26%"}, "mean bond length": {"bar": "missed, with an error in a change of 2.7% among films, against a bar of 2% and 22% for predicting no change", "least_change_taken_as_resolved": "4%"}, "mean coordination number": {"bar": "missed, with an error in a change of 13% (15% among films), against a bar of 10% and 69% for predicting no change", "least_change_taken_as_resolved": "17%"}}}, "atoms_in_the_cell": {"Al": 24, "Hf": 8, "O": 63, "Sr": 3, "Zr": 4}, "density_g_per_cm3": 5.316, "youngs_modulus_gpa": 158.488, "mean_coordination": 5.641, "mean_bond_length_angstrom": 2.03, "formation_energy_ev_per_atom": -3.416, "static_dielectric_constant": 12.949, "refractive_index": 1.864, "tauc_gap_ev": 5.511, "bulk_modulus_gpa": 121.194, "shear_modulus_gpa": 61.81, "electronic_dielectric_constant": 3.397, "hse06_gap_between_levels_at_gamma_ev": 5.406, "failures": [], "structure_from_the_learned_potential": {"cubic_cell_side_angstrom": 10.507, "positions_angstrom": {"Al": [[1.571, 5.457, 3.355], [7.593, 4.57, 8.904], [6.45, 2.155, 1.772], [2.128, 8.73, 4.012], [4.698, 1.705, 3.822], [9.948, 5.761, 7.297], [6.688, 2.286, 7.155], [9.07, 2.456, 0.451], [7.414, 4.938, 1.083], [9.952, 8.459, 2.195], [2.403, 5.452, 8.611], [9.468, 3.139, 6.467], [8.177, 10.195, 0.254], [4.081, 6.296, 4.218], [0.465, 0.632, 4.997], [9.888, 8.228, 5.271], [1.395, 4.035, 0.602], [6.16, 7.657, 1.838], [5.694, 9.667, 6.859], [5.113, 8.96, 4.005], [4.119, 6.972, 9.704], [8.61, 6.09, 3.302], [7.102, 3.876, 4.438], [3.488, 0.597, 5.912]], "Hf": [[6.932, 7.024, 5.984], [4.176, 4.66, 1.273], [5.011, 10.176, 0.848], [2.526, 7.803, 6.663], [5.077, 4.833, 7.327], [0.361, 7.824, 9.437], [2.304, 7.842, 1.288], [7.574, 7.565, 9.236]], "O": [[10.283, 5.452, 3.259], [2.033, 5.349, 1.548], [4.589, 6.792, 0.957], [1.123, 6.44, 7.725], [6.639, 8.518, 7.778], [1.337, 8.994, 7.878], [8.056, 4.402, 2.717], [6.692, 8.649, 0.238], [2.919, 3.086, 0.72], [0.099, 3.033, 1.165], [6.782, 5.981, 7.728], [9.129, 1.026, 10.062], [6.375, 8.901, 5.352], [9.159, 7.821, 3.696], [5.738, 0.862, 6.977], [7.609, 6.617, 1.879], [2.269, 6.874, 9.91], [6.221, 3.455, 8.46], [4.724, 1.385, 2.082], [1.074, 7.887, 5.252], [9.06, 7.15, 6.391], [0.995, 9.119, 2.706], [8.933, 9.738, 1.74], [3.635, 8.163, 4.915], [8.371, 1.876, 7.128], [0.165, 7.418, 0.946], [4.073, 5.044, 9.564], [0.217, 4.503, 6.208], [8.688, 3.135, 4.853], [1.431, 4.163, 9.37], [6.081, 9.395, 2.538], [9.74, 9.959, 5.503], [2.952, 1.282, 7.47], [6.303, 2.437, 3.644], [9.37, 6.533, 8.936], [6.128, 3.594, 5.985], [4.154, 8.787, 9.857], [3.478, 2.24, 4.994], [9.063, 9.003, 9.516], [8.838, 4.375, 7.652], [3.47, 9.342, 2.071], [10.446, 1.299, 3.487], [1.505, 1.301, 9.483], [0.463, 2.01, 6.133], [1.549, 9.343, 10.449], [6.892, 5.836, 10.088], [3.876, 9.46, 7.08], [5.395, 7.259, 3.429], [5.132, 6.075, 5.731], [4.677, 0.106, 4.594], [4.047, 0.911, 9.96], [2.054, 10.35, 4.992], [1.391, 3.63, 3.661], [2.432, 7.073, 3.155], [3.776, 6.684, 7.878], [6.702, 0.76, 0.569], [2.551, 5.526, 5.055], [3.112, 4.073, 7.416], [8.294, 2.085, 1.998], [4.274, 4.835, 3.186], [8.387, 3.947, 10.398], [5.992, 3.782, 1.151], [7.57, 5.651, 4.704]], "Sr": [[8.015, 0.234, 3.768], [1.516, 0.809, 1.544], [10.015, 0.41, 8.02]], "Zr": [[1.979, 3.603, 5.614], [9.851, 3.261, 3.18], [2.818, 10.132, 8.931], [2.946, 2.564, 9.125]]}}, "structure_relaxed_by_dft": {"cubic_cell_side_angstrom": 10.505, "positions_angstrom": {"Al": [[1.575, 5.467, 3.362], [7.597, 4.579, 8.898], [6.442, 2.156, 1.771], [2.145, 8.747, 3.987], [4.696, 1.721, 3.828], [9.946, 5.758, 7.293], [6.689, 2.291, 7.164], [9.064, 2.449, 0.447], [7.414, 4.94, 1.079], [9.948, 8.454, 2.185], [2.407, 5.453, 8.612], [9.471, 3.138, 6.462], [8.157, 10.179, 0.247], [4.089, 6.3, 4.223], [0.467, 0.638, 4.995], [9.886, 8.227, 5.268], [1.388, 4.038, 0.596], [6.166, 7.653, 1.839], [5.693, 9.67, 6.853], [5.107, 8.967, 3.996], [4.128, 6.964, 9.707], [8.611, 6.09, 3.304], [7.106, 3.877, 4.442], [3.481, 0.59, 5.907]], "Hf": [[6.921, 7.032, 5.974], [4.164, 4.656, 1.273], [5.0, 10.171, 0.857], [2.523, 7.781, 6.639], [5.083, 4.837, 7.338], [0.366, 7.81, 9.433], [2.307, 7.834, 1.279], [7.58, 7.558, 9.223]], "O": [[10.283, 5.456, 3.266], [2.036, 5.347, 1.547], [4.588, 6.788, 0.972], [1.126, 6.431, 7.719], [6.624, 8.507, 7.768], [1.34, 8.972, 7.877], [8.065, 4.407, 2.711], [6.689, 8.652, 0.227], [2.909, 3.083, 0.714], [0.094, 3.034, 1.159], [6.787, 5.983, 7.726], [9.109, 1.016, 10.057], [6.38, 8.913, 5.342], [9.155, 7.82, 3.693], [5.739, 0.864, 7.008], [7.619, 6.619, 1.871], [2.27, 6.867, 9.906], [6.22, 3.459, 8.469], [4.724, 1.387, 2.089], [1.076, 7.899, 5.232], [9.058, 7.147, 6.388], [0.991, 9.117, 2.693], [8.913, 9.723, 1.736], [3.642, 8.167, 4.901], [8.373, 1.877, 7.123], [0.166, 7.408, 0.943], [4.075, 5.05, 9.579], [0.216, 4.505, 6.198], [8.69, 3.131, 4.847], [1.431, 4.164, 9.363], [6.082, 9.392, 2.531], [9.741, 9.96, 5.497], [2.956, 1.266, 7.473], [6.301, 2.451, 3.641], [9.37, 6.516, 8.928], [6.137, 3.598, 5.992], [4.131, 8.775, 9.889], [3.473, 2.24, 5.005], [9.064, 8.991, 9.513], [8.836, 4.372, 7.644], [3.472, 9.336, 2.129], [10.454, 1.307, 3.484], [1.486, 1.289, 9.467], [0.471, 2.013, 6.136], [1.545, 9.341, 10.45], [6.891, 5.842, 10.088], [3.875, 9.447, 7.071], [5.417, 7.256, 3.441], [5.13, 6.082, 5.741], [4.684, 0.117, 4.598], [4.016, 0.9, 9.983], [2.055, 10.352, 4.988], [1.406, 3.645, 3.665], [2.435, 7.071, 3.152], [3.774, 6.68, 7.881], [6.686, 0.761, 0.565], [2.553, 5.551, 5.079], [3.122, 4.07, 7.419], [8.287, 2.087, 1.995], [4.269, 4.835, 3.194], [8.382, 3.943, 10.39], [5.988, 3.789, 1.154], [7.571, 5.646, 4.705]], "Sr": [[8.01, 0.227, 3.763], [1.525, 0.81, 1.542], [10.008, 0.402, 8.016]], "Zr": [[1.981, 3.614, 5.623], [9.858, 3.271, 3.175], [2.809, 10.121, 8.922], [2.935, 2.549, 9.117]]}}, "run_times": ["melt and quench on the learned potential PET-MAD-S 1.6 (with VASP's single points, to correct its pressure), 6 runs (101 to 104 atoms): 6,960 to 12,617 s each on 4 vCPUs (AMD EPYC).", "r²SCAN+rVV10 relaxation in VASP, 6 runs (101 to 104 atoms): 306 to 499 s each on 16 vCPUs (AMD EPYC, Intel Xeon).", "r²SCAN response to a field in VASP, 4 runs (101 to 104 atoms): 696 to 1,537 s each on 16 vCPUs (AMD EPYC, Intel Xeon).", "r²SCAN+rVV10 force constants in VASP, 4 runs (101 to 104 atoms): 661 to 1,053 s each on 16 vCPUs (AMD EPYC).", "r²SCAN+rVV10 elastic constants in VASP, 6 runs (101 to 104 atoms): 695 to 1,332 s each on 16 vCPUs (AMD EPYC, Intel Xeon).", "HSE06 levels in VASP, 4 runs (101 to 104 atoms): 152 to 328 s each on 16 vCPUs (AMD EPYC, Intel Xeon).", "r²SCAN optical spectrum in VASP, 4 runs (101 to 104 atoms): 467 to 663 s each on 16 vCPUs (AMD EPYC)."]}